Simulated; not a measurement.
{"formula": "VPd3", "space_group": "I4/mmm", "property": "phonon-limited electrical resistivity", "method": {"name": "An attempt at harmonic phonons and their coupling to each spin's electrons by linear response in PBEsol, without spin–orbit coupling, and then at the Boltzmann equation with the spins held as they came out, whose result our own script scales to the converged plasma energies", "program": "dft"}, "notes": ["Magnons and disorder of the spins are left out. They add to the resistivity and mix the two spins' currents, the more so the nearer the ordering temperature is, which isn't calculated here.", "These numbers are for spins that are held in order, which can itself make directions differ. If the real crystal orders only below 300 K, or not at all, then at 300 K its current isn't polarised, and any disordered moments may scatter more than the phonons do.", "It's in PBEsol since the DFT code's linear response in r²SCAN doesn't take magnets.", "The remaining notes are on the crystal's structure and ground state.", "r²SCAN can give a metal moments that are too large, or that the real one lacks, and can choose the wrong order."], "caution": "Some of these results are doubtful; see the notes after them.", "values": {"resistivity_300K_microohm_cm": null}, "structure": {"cell": {"a": 3.849, "c": 7.827}, "sites": [["V", "2a", 0, 0, 0], ["Pd", "2b", 0, 0, 0.5], ["Pd", "4d", 0, 0.5, 0.25]], "relaxed_in": "r²SCAN", "starting_structure": "a measured one from the Crystallography Open Database"}, "ground_state": {"method": "r²SCAN", "program": "dft", "energy_above_hull_meV_per_atom": 0, "magnetic_order": "antiferromagnetic"}, "notes_on_the_results": {"notes": ["No value is given. PBEsol loses or turns 51% of its moments, so the response would be of another state than the ground state's. Either state may be the real one.", "The run's numbers follow all the same. They may be far off.", "The DFT code relaxed the crystal again in PBEsol, starting from the ground state's magnetic order, where its volume is 3.1% smaller. The moments within its atoms' spheres are 51% below the ground state's. Linear response gave its harmonic phonons and their coupling to each spin's electrons, on a mesh that stands for a supercell 14 Å wide.", "With the spins held as they came out, the Boltzmann equation gives a perfect crystal 19.6 μΩ cm from phonons at 300 K, as the inverse of its mean conductivity. Its principal values are 16.8, 17.6 and 27.2. The mean free path, weighted by the current, is 6.65 nm.", "Carriers, in PBEsol: those of each spin have a plasma energy of 2.84 eV and 0.38 states per eV per atom, with λ = 0.28 and λ_tr = 0.29. λ_tr counts each collision by how much it turns the current.", "The two spins conduct alike along every direction, so the current isn't polarised.", "By Drude's formula, the resistivity is scaled from the plasma energies on the Fermi surface's mesh to the converged ones. On half as many points along each axis of that mesh, it differs by up to 3%. For any spin that carries much of the current, the full mesh's density of states is within 3% of the converged one. The phonons' own mesh wasn't refined. The phonons were calculated directly at none of the wavevectors that would double the magnetic cell, so an instability there could be missed."], "on_the_method": {"known_error": "It leaves out magnons and disorder of the spins, and in our tests it gave 0.24 to 0.79 times the measured resistivities of seven magnets that are ordered at 300 K, and Fe's current a polarisation of 21%, against 77% measured in a film (arXiv:2412.20531). Those runs had passed the checks that this one failed."}}, "run_times": {"this_property": ["PBEsol single point, 2 runs (8 atoms, spin-polarised): 8 s (72 k-points) and 31 s (810 k-points) on 4 vCPUs (AMD EPYC).", "PBEsol relaxation (8 atoms, 384 k-points, spin-polarised, 5 steps): 15 s on 16 vCPUs (AMD EPYC).", "PBEsol DFPT electron–phonon coupling with its ground state and Boltzmann resistivity (8 atoms, 6×6×6 k-mesh, 3×3×3 q-mesh, 18×18×18 fine k- and q-mesh, spin-polarised): 60 min on 60 vCPUs (Intel Xeon).", "Together these used 60 vCPU-hours."]}}